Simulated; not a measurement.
{"material": "amorphous Si₆₆B₁₉Ge₁₅ oxide", "nominal_atomic_percent": {"B": 6.54, "Ge": 5.16, "O": 65.58, "Si": 22.72}, "how_its_cells_were_made": "The learned potential PET-MAD-S 1.6 cooled 6 melts of about 99 atoms (starting temperature 4200 to 4500 K) at 110 to 120 K/ps, with its pressure corrected to DFT's, to 45% of their starting temperature, and then to 300 K in a few ps. VASP, in r²SCAN+rVV10 without spin, then relaxed each glass's atoms and volume at 0 K. Springs kept the hot anions from pairing. So fast a quench leaves more disorder than a real glass has, and the composition may really crystallise or unmix.", "caution": "Some of these results are doubtful; see the notes after them.", "cell": "Number 4 of 6. One cell's values scatter about the glass's.", "atoms_in_the_cell": {"B": 6, "Ge": 5, "O": 65, "Si": 23}, "structure": {"method": "A learned potential's quench, last relaxed in r²SCAN+rVV10 by our DFT code.", "cubic_cell_side_angstrom": 11.464, "positions_angstrom": {"B": [[9.89, 10.08, 6.92], [10.29, 7.43, 1.7], [7.45, 0.48, 10.94], [0.99, 0.36, 0.63], [0.94, 1.51, 5.3], [4.49, 5.95, 6.41]], "Ge": [[4.8, 8.51, 5.4], [3.68, 3.91, 8.27], [10.37, 3.34, 5.04], [10.18, 3.85, 1.96], [3.49, 7.11, 2.45]], "O": [[4.27, 7.3, 6.85], [8.68, 1.0, 11.19], [2.16, 4.1, 9.03], [4.96, 6.99, 1.48], [10.98, 10.85, 3.45], [2.87, 8.59, 1.67], [11.32, 4.41, 6.03], [3.05, 2.34, 2.92], [7.47, 0.77, 7.0], [0.87, 9.05, 4.78], [8.46, 7.27, 5.17], [4.9, 4.26, 9.44], [11.11, 0.18, 0.4], [9.68, 4.13, 3.64], [0.38, 5.84, 8.3], [6.37, 2.16, 8.9], [5.42, 1.24, 2.84], [8.71, 9.39, 6.85], [9.93, 11.44, 6.8], [1.45, 1.62, 0.92], [1.09, 5.56, 10.89], [9.29, 4.65, 0.71], [3.73, 5.6, 3.49], [4.0, 2.41, 7.51], [9.21, 2.51, 6.07], [7.14, 4.6, 8.17], [9.45, 5.53, 7.39], [4.33, 10.76, 1.49], [4.14, 1.77, 0.6], [11.2, 7.01, 6.04], [7.21, 7.7, 2.8], [2.17, 10.68, 3.09], [3.68, 9.22, 8.54], [7.51, 7.19, 7.69], [2.73, 6.72, 9.08], [6.45, 8.74, 5.79], [2.85, 0.15, 7.43], [2.66, 3.93, 0.78], [3.98, 1.22, 5.16], [4.06, 9.92, 6.04], [11.08, 9.44, 7.08], [2.04, 6.33, 1.79], [6.33, 5.28, 2.99], [4.1, 8.16, 3.92], [0.31, 4.42, 1.77], [5.42, 5.81, 5.44], [1.85, 8.13, 7.02], [6.44, 0.51, 0.41], [1.2, 0.17, 5.25], [7.26, 6.22, 0.64], [5.04, 3.42, 4.33], [9.81, 7.15, 2.89], [10.71, 7.69, 0.59], [7.18, 3.93, 10.73], [8.95, 11.28, 1.97], [8.69, 0.43, 4.56], [8.59, 5.95, 9.88], [11.44, 2.06, 4.52], [10.02, 2.16, 1.75], [7.28, 11.41, 9.68], [1.73, 2.24, 6.15], [1.83, 10.76, 0.54], [3.68, 5.03, 6.92], [8.84, 9.43, 3.84], [5.34, 11.23, 8.03]], "Si": [[6.63, 0.66, 8.38], [5.13, 0.69, 1.32], [0.5, 8.42, 6.21], [8.54, 7.87, 3.67], [3.12, 1.48, 6.52], [2.81, 2.42, 1.3], [7.81, 8.12, 6.4], [0.95, 10.53, 4.11], [8.18, 5.83, 8.31], [1.53, 5.1, 0.94], [3.07, 7.84, 7.99], [6.42, 3.7, 9.32], [8.8, 0.94, 6.1], [4.38, 2.03, 3.81], [6.41, 6.55, 1.96], [10.97, 5.69, 6.95], [8.11, 5.18, 11.23], [5.1, 4.99, 4.01], [4.01, 10.5, 7.56], [1.56, 5.57, 9.37], [9.72, 0.81, 0.94], [9.37, 10.9, 3.48], [2.83, 10.16, 1.69]]}}, "density": {"method": "The volume that VASP's r²SCAN+rVV10 gave after the learned potential's quench.", "known_error": "It was 4% from the measured density (root mean square) in 45 oxide glasses and dense films.", "g_per_cm3": 2.33}, "thermal_conductivity": {"method": "Calculated by the harmonic theory of Allen and Feldman, in r²SCAN+rVV10 without spin, by our plane-wave PAW DFT code. That relaxed the cell's atoms again at its volume, to 0.003 eV/Å, and found its force constants by perturbation theory, at 500 eV and Γ. They were interpolated to 4×4×4 wavevectors, with the long-ranged forces of the Born charges. A mode's diffusivity sums its couplings to the others by the heat flux, and we gave that sum's delta function a Gaussian's standard deviation of 1.5 meV, which is four spacings of the lower half of the modes. The modes have Bose–Einstein statistics, and the structure is frozen at every temperature. Anharmonicity, the long free paths of sound waves, any electrons' heat and a film's interfaces are left out.", "known_error": "It usually reads low, and it failed its check on films. For about 55 bulk oxide glasses at room temperature, it gave a median 0.8 of the measured value, and 0.65 to 1.1 for eight in ten. About a quarter of those were measured as diffusivities, which we multiplied by our own heat capacities. For 19 oxide and nitride films the median was 0.8 too, but that range was 0.5 to 1.6, and it predicted the changes between one laboratory's films no better than assuming none. In–Zn and In–Ga–Zn oxides read 0.45 to 0.75, and no oxide of Hf or Zr could be checked. Other temperatures are nearly unchecked, and the cold values can be much lower still, as Si₃N₄'s was at 100 K.", "at_300_k_w_per_m_k": 0.759, "along_x_y_and_z_at_300_k_w_per_m_k": [0.76, 0.853, 0.664], "by_temperature_w_per_m_k": {"100 K": 0.415, "150 K": 0.554, "200 K": 0.646, "250 K": 0.711, "300 K": 0.759, "400 K": 0.826, "500 K": 0.868, "600 K": 0.896}}, "dielectric_response": {"method": "Perturbation theory in r²SCAN+rVV10 by our DFT code, on a shifted 2×2×2 mesh, with the ions' part from the harmonic modes at Γ. One soft mode can dominate that part in a cell.", "known_error": "These weren't themselves checked against measurements. In 356 oxide cells both constants were a median 2% above those of a method in VASP, whose static constant erred by about 25% against measured oxides. That one was 1.6 to 1.8 times too high for five of nine films with much La or Zr, and only 0.4 to 0.6 of the four highest measured constants, those of Nb₂O₅, SrTa₂O₆, LaLuO₃ and a bismuth borate.", "electronic_dielectric_constant": 2.17, "static_dielectric_constant": 3.99, "mean_born_charges_e": {"B": 2.07, "Ge": 3.29, "O": -1.59, "Si": 3.23}}, "notes_on_the_results": {"caution": ["In this cell, as last relaxed in r²SCAN+rVV10 by our DFT code, boron has only two neighbours within 2 Å at 1 of 6 sites. The learned potential's fast quench often leaves such atoms, which a real glass needn't have. In r²SCAN+rVV10, cells with them typically have a harmonic mode at 1,800 to 2,100 cm⁻¹, which cells without them lack."]}, "run_times": ["r²SCAN+rVV10 relaxation, perturbation theory with a field and Allen–Feldman sums in our DFT code (99 atoms): 477 s on 16 vCPUs (AMD EPYC)."]}